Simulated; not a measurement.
{"formula": "Fr2AmO3", "space_group": "Cmc2_1", "property": "relaxed structure and formation energy", "method": {"name": "r²SCAN", "program": "dft", "known_error": "On compounds of Pa to Cm in our tests, with or without rVV10, it missed over 50 measured formation enthalpies by 0.07 to 0.08 eV per atom and 147 volumes by 2.2% on average."}, "notes": ["DFT took every step of the relaxation. No distortion of lower symmetry was looked for, except any that an order of spins or orbitals brings, so the crystal may be unstable against one.", "The values with spin–orbit coupling rest on a further run, with no atom moved and the spins started along c. All the others leave it out. With Pa to Cm we haven't tested the coupling's effect on the formation energy against measurement, and it can differ much between functionals and between programs.", "The hull is built from a list of measured and predicted phases of these elements, in the same method. Most of those were relaxed by a learned potential and then loosely by DFT, which in a few left the potential's cell as it was.", "The density takes Am's mass number as 243.", "A label such as O1 counts that element's sites, in the structure's order.", "Nearly all the compounds of Am and Fr from which the hull is built are copies of like elements' compounds, so a missing competing phase is likelier than usual.", "A partly filled 5f shell has several states in r²SCAN, and a calculation can end in one that is up to 0.1 eV per atom above the lowest, with another gap and another ranking of the magnetic orders. In our tests against measurement, r²SCAN bound trivalent americium too weakly, by about 0.8 eV for each Am atom, and tetravalent by 0.4. So it can make americium divalent where it really isn't.", "The moments on americium are the spins alone, without the orbital moment. In trivalent americium, the usual kind, the orbital moment cancels the spin, so americium may really have no moment.", "Francium and americium have no stable isotopes, so this crystal is radioactive.", "Its two gaps alone don't show whether spin–orbit coupling has inverted the bands.", "With spin–orbit coupling a gap in r²SCAN is usually too narrow, unless the bands are inverted, so it needn't be nearer the real one than the gap without.", "r²SCAN can choose the wrong magnetic order, or give one to a crystal that really has none."], "caution": "Some of these results are doubtful; see the notes after them.", "values": {"formation_energy_eV_per_atom": -2.137, "energy_above_hull_meV_per_atom": 0, "band_gap_eV": 0.49, "gap_is_direct": true, "least_direct_gap_eV": 0.49, "density_g_per_cm3": 8.2, "volume_Å3_per_atom": 24.87, "magnetic_order": "ferromagnetic", "kind_of_order_is_decided_in_this_method": false, "net_moment_μB_per_formula_unit": 5.0, "formation_energy_with_spin_orbit_eV_per_atom": -2.205, "band_gap_with_spin_orbit_eV": 0.31, "dimensions_of_bonding": 3, "is_polar": true, "nearest_neighbours_Å": {"Am–O": 2.05, "Fr–O": 3.09}, "neighbours": {"Fr": "6 O at 3.09 to 3.40 Å", "Am": "5 O (1 at 2.05, 2 at 2.21 and 2 at 2.23 Å) [AmO₅ square pyramid]", "O1": "1 Am at 2.05 Å and 4 Fr (2 at 3.10 and 2 at 3.29 Å)", "O2": "2 Am at 2.21 and 2.23 Å (103° apart) and 4 Fr at 3.09 to 3.40 Å"}, "shortest_distances_of_other_pairs_Å": {"Am–Am": 3.46, "Fr–Am": 3.85, "Fr–Fr": 3.88}, "lowest_mixture_of_other_formulas": [{"formula": "Fr4AmO4", "space_group": "C2/m", "share_of_atoms": 0.525, "formation_energy_eV_per_atom": -1.784, "structure_is_by_analogy": true}, {"formula": "Am11O20", "space_group": "P-1", "share_of_atoms": 0.258, "formation_energy_eV_per_atom": -3.176, "structure_is_by_analogy": true}, {"formula": "Fr6AmO6", "space_group": "R-3", "share_of_atoms": 0.217, "formation_energy_eV_per_atom": -1.658, "structure_is_by_analogy": true}], "energy_above_that_mixture_meV_per_atom": -20}, "structure": {"cell": {"a": 11.812, "b": 7.652, "c": 6.603}, "sites": [["Fr", "8b", 0.1644, 0.1361, 0], ["Am", "4a", 0, 0.4314, 0.4582], ["O", "4a", 0, 0.1679, 0.4013], ["O", "8b", 0.1166, 0.4835, 0.7161]], "relaxed_in": "r²SCAN", "before_relaxation": {"source": "a guess, made by putting other elements into another crystal's structure, with its cell estimated from like compounds, by learned potentials and a fit to DFT's volumes", "left_out_as_compressed": true, "compared_with": "the relaxed cell, which is over 3% larger"}}, "notes_on_the_results": {"notes": ["Through its 5 O, Am shares edges with 2 Am. That count leaves out Fr.", "The formation energy is relative to bcc Fr (a calculated form, as the solid has never been made), distorted double hcp Am (antiferromagnetic in r²SCAN, unlike the real metal) and O₂ molecules.", "Another structure of this formula, one built by analogy with a form of Rb₂CeO₃, in space group C2/m, lies 83 meV per atom above the crystal.", "The relaxed crystal is itself among the listed phases, one built by analogy with a form of Cs₂CeO₃.", "The magnetic order is undecided, since the lowest states are too close to rank with confidence.", "The band gap is direct, at the zone-boundary point k = (1, 0, 0). Both edges of the gap belong to the majority spin. r²SCAN puts the filled 5f levels of americium too high and the empty ones too low, so the real gap may be much wider than r²SCAN's, as it was by 1.5 to 2 eV in our tests of three dioxides. Here k is in the reciprocal axes of the conventional cell."]}, "run_times": {"relaxation_and_ground_state": ["r²SCAN single point, 8 runs (spin-polarised): from 63 s (12 atoms, 48 k-points, light settings) to 3.5 min (24 atoms, 24 k-points, light settings) on 4 vCPUs (Intel Xeon), summing to 18 min.", "r²SCAN single point, 10 runs (spin-polarised): from 38 s (24 atoms, 24 k-points, light settings) to 2.0 min (24 atoms, 96 k-points) on 16 vCPUs (Intel Xeon), summing to 13 min.", "r²SCAN relaxation (12 atoms, 72 k-points, spin-polarised, 7 steps): 2.6 min on 16 vCPUs (Intel Xeon).", "r²SCAN single point with band energies, 2 runs (12 atoms, 192 k-points, spin-polarised): 91 s (bands at 9 k-points) and 1.9 min (bands at 85 k-points) on 16 vCPUs (Intel Xeon).", "r²SCAN single point with band energies (12 atoms, 48 k-points, bands at 17 k-points, spin-polarised): 3.3 min on 4 vCPUs (Intel Xeon).", "r²SCAN+SOC single point with band energies, 2 runs (12 atoms, 48 k-points): 2.1 min (bands at 17 k-points) and 17 min (with a search for the band edges over many further k-points) on 16 vCPUs (Intel Xeon).", "Together these used 12 vCPU-hours."]}}